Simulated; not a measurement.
{"formula": "Cu2ZnSiSe2S2", "space_group": "C2", "property": "point defect", "of": {"defect": "F on Se's site"}, "method": {"name": "HSE06 supercell at one k-point, with the atoms held where r²SCAN left them after a search in PBEsol, and corrected for its size", "program": "VASP 6.6.1, with our DFT code for the band gap and the permittivities, and pydefect 0.10.1 for the correction"}, "notes": ["Charges from +1 to −1 were calculated, in a supercell of 48 atoms whose images lie 10.1 Å apart. There, at one mean-value k-point, away from Γ, VASP relaxed eleven defect structures with PBEsol, and then, with r²SCAN, the best at each charge that the defect held. A relaxation stops, often at its first step in the second functional, once it is predicted to gain under 4 meV more in the first or 8 meV in the second, and that gain is counted. One that runs out of steps may have up to 50 meV left. The size correction (after Kumagai and Oba) uses a static permittivity of 9.2 to 10.2 by axis.", "Only the nearest neighbours are listed, so longer bonds may be left out.", "The remaining notes are on the crystal's structure and ground state.", "r²SCAN puts Cu's and Ag's filled d levels too high, so such a compound's gap is typically 0.6 to 1.1 eV too narrow, and can close."], "values": {"host_band_gap_eV": 2.06, "stable_charges": [1, -1], "transition_levels": [{"charges": "+1/-1", "above_valence_band_eV": 1.71, "below_conduction_band_eV": 0.35}]}, "structure": {"cell": {"a": 12.006, "b": 5.363, "c": 5.373, "beta": 116.04}, "sites": [["Cu", "4c", 0.2502, 0, 0.2811], ["Zn", "2a", 0, 0.4911, 0], ["Si", "2b", 0, 0.0148, 0.5], ["Se", "4c", 0.1277, 0.7682, 0.8631], ["S", "4c", 0.1204, 0.2381, 0.3859]], "relaxed_in": "r²SCAN", "starting_structure": "a calculated one from the Open Quantum Materials Database"}, "ground_state": {"method": "r²SCAN", "program": "our DFT code", "energy_above_hull_meV_per_atom": 10, "magnetic_order": "none"}, "notes_on_the_results": {"notes": ["VASP then ran HSE06 on three of the defect's structures and on the perfect cell, with the atoms held. Those are the states that were stable in r²SCAN or might become so, and the hybrid hasn't tested any other charge. The valence-band top is the perfect cell's highest level, moved by r²SCAN's step from its k-point to the true top, and the gap of 2.1 eV is HSE06's by our DFT code.", "As the Fermi level rises through the gap, the defect's charge goes from +1 to −1. (+1/−1) lies 1.71 eV above the valence-band top and 0.35 eV below the conduction-band bottom. It takes more than one electron at once (negative U), and there the charge 0 lies 0.32 eV higher by a hydrogen-like estimate.", "Counting from the valence-band top, the study from r²SCAN's energies, in the same gap, has (+1/−1) at 1.63 eV.", "At a charge of +1, it has 1 Si at 1.62 Å, where Se had 1 Si at 2.30 Å, 2 Cu at 2.42 Å and 1 Zn at 2.47 Å (of which 2 Cu are now 3.32 to 3.37 Å away and 1 Zn is now 3.26 Å away), and lies 0.8 Å off the site. At a charge of −1, it has 1 Zn at 1.93 Å and 2 Cu at 2.21 to 2.33 Å, where Se had 1 Si at 2.30 Å, 2 Cu at 2.42 Å and 1 Zn at 2.47 Å (of which 1 Si is now 2.96 Å away), and lies 1.0 Å off the site."], "on_the_method": {"known_error": "Twenty donors' levels were 0.13 eV from measured ones on average, but the eight deeper than 0.1 eV were 0.3 off and the worst 1.2."}}, "run_times": {"this_property": ["Our DFT code, r²SCAN single point (8 atoms, 60 k-points): 18 s on 4 vCPUs (AMD EPYC 7R13).", "Our DFT code, HSE06 single point with band energies (8 atoms, 5×5×5 k-mesh, bands at 2 k-points): 68 s on 16 vCPUs (AMD EPYC).", "Our DFT code, r²SCAN single point with band energies (8 atoms, 128 k-points, bands at 4 k-points): 18 s on 4 vCPUs (Intel Xeon 6975P-C).", "Our DFT code, r²SCAN DFPT Γ-point phonons, permittivity and Born charges with their ground state (8 atoms, 128 k-points, further k-points of its own for the field's response): 6 s on one H100 GPU.", "pydefect, finite-size charge corrections, 15 runs: 2 to 3 s each on 4 vCPUs, summing to 31 s.", "Its runs, timed or not, include those on the perfect crystal, and the semilocal search for the defect's structures."]}}